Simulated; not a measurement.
{"formula": "CaMgSe2", "space_group": "R-3m", "property": "point defect", "of": {"defect": "interstitial Se"}, "method": {"name": "r²SCAN supercell at one k-point, searched from several starting structures in PBEsol, corrected for its size, and set against HSE06's band edges", "program": "VASP 6.6.1, with our DFT code for the band edges and the permittivity, and pydefect 0.10.1 for the correction", "known_error": "This sort of defect wasn't checked systematically, but donors' levels deeper than 0.1 eV were 0.4 eV from measured ones on average, and anion vacancies' 0.6 eV, and localised holes were up to 0.8 eV too deep; formation energies were 0.5 eV off for Schottky and Frenkel pairs, nearly all in halides, and a like calculation of neutral oxygen vacancies was 0.8 eV off."}, "notes": ["Charges from +2 to −2 were calculated, in a supercell of 48 atoms whose images lie 10.7 Å apart. There, at one mean-value k-point, away from Γ, VASP relaxed 16 defect structures with PBEsol, and then, with r²SCAN, the best at each charge that the defect held. A relaxation stops, often at its first step in the second functional, once it is predicted to gain under 4 meV more in the first or 8 meV in the second, and that gain is counted. One that runs out of steps may have up to 50 meV left. The size correction (after Kumagai and Oba) uses a static permittivity of 13.6 to 13.7 by axis.", "The remaining notes are on the crystal's structure and ground state.", "The gap in r²SCAN is typically 20 to 30% too narrow, by our tests."], "caution": "Some of these results are doubtful; see the notes after them.", "structure": {"cell": {"a": 4.034, "c": 19.771}, "sites": [["Ca", "3a", 0, 0, 0], ["Mg", "3b", 0, 0, 0.5], ["Se", "6c", 0, 0, 0.2433]], "relaxed_in": "r²SCAN", "starting_structure": "a calculated one from the Alexandria database"}, "values": {"host_band_gap_eV": 3.37, "stable_charges": [2, 1, 0, -1, -2], "transition_levels": [{"charges": "+2/+1", "above_valence_band_eV": 0.34, "below_conduction_band_eV": 3.03}, {"charges": "+1/0", "above_valence_band_eV": 0.54, "below_conduction_band_eV": 2.83}, {"charges": "0/-1", "above_valence_band_eV": null, "below_conduction_band_eV": null}, {"charges": "-1/-2", "above_valence_band_eV": 3.08, "below_conduction_band_eV": 0.28, "kind": "hole localised at the defect"}], "formation_energy_with_fermi_level_at_valence_band_top_eV": {"+2": 1.53, "+1": 1.86, "0": 2.4, "-1": 5.26, "-2": 8.34}, "formation_energy_with_fermi_level_in_mid_gap_eV": 2.4, "growth_for_these_energies": {"favours_the_defect": "most", "chemical_potentials_from_elements_at_0_K_eV": {"Se": -0.03}, "in_equilibrium_with": ["the phases into which the crystal would decompose, in its place", "solid MgSe from the Materials Project", "solid MgSe₂ from the Materials Project"]}, "opposite_growth": {"chemical_potentials_from_elements_at_0_K_eV": {"Se": -2.95}, "in_equilibrium_with": ["the phases into which the crystal would decompose, in its place", "elemental Mg", "solid MgSe from the Materials Project"], "adds_to_formation_energy_eV": 2.91}, "unpaired_electrons": {"+2": 0, "+1": 1, "0": 0, "-1": 1, "-2": 0}, "capture_of_a_carrier": {"charge_before": 1, "captures": "electron", "zero_phonon_line_eV": 2.83, "relaxation_energy_eV": 0.43, "mean_phonon_energy_meV": 28, "huang_rhys_factor": 15.6, "classical_barrier_to_nonradiative_capture_eV": 3.35, "emission_peak_if_radiative_eV": 2.4, "emission_width_at_300_K_eV": 0.37}}, "ground_state": {"method": "r²SCAN", "program": "our DFT code", "energy_above_hull_meV_per_atom": 27, "magnetic_order": "none"}, "notes_on_the_results": {"notes": ["Aligned by the mean electrostatic potential, HSE06's valence-band top lies 0.31 eV below r²SCAN's, and its conduction-band bottom 0.15 eV above r²SCAN's, whose gap is 2.90 eV with the supercell's settings. Unless it is said below, a deep level stays put while those edges move, so its depth changes by that edge's shift.", "The level (0/−1) isn't settled, since if the localised hole comes out too deep, it comes out too near the valence band. The crossing (0/−2) doesn't depend on that, and lies 2.97 eV above the valence-band top. At the level (−1/−2) the hole is localised on a pair of Se that were 2.97 Å apart. Its energy is taken from the orbital that it empties, in the distorted cell with that orbital filled, since r²SCAN would spread it out, and moves with the valence-band top from r²SCAN to HSE06.", "At a charge of −2, it has 1 Mg at 2.37 Å and 3 Ca at 2.64 to 2.69 Å, and 3 Se atoms have moved 0.6 to 0.8 Å away from it. At a charge of 0, it has 1 Se at 2.33 Å, 1 Mg at 2.44 Å and 1 Ca at 2.67 Å, and one Se atom has moved 0.9 Å away from it. At a charge of +1, with one unpaired electron and 67% of the atoms' spin on three Se, it has 1 Se at 2.31 Å, 1 Mg at 2.45 Å and 1 Ca at 2.75 Å, and one Se atom has moved 0.8 Å away from it. At a charge of +2, it has 1 Mg at 2.50 Å, 3 Se at 2.51 Å and 1 Ca at 3.02 Å, and one Mg atom has moved 1.0 Å away from it. At a charge of −1 the defect has the localised hole. It is shared by two Se, which close from 2.97 to 2.70 Å and hold 36% and 25% of its orbital.", "These energies put the crystal 27 meV per atom above its competing phases of other formulas, which is within the functional's error, so it is taken as level with them, which narrows the chemical potentials' range or fixes them. From its element at 0 K, whatever else that would form, it costs 0.03 eV less.", "At a charge of +1 the defect can capture an electron from the conduction-band bottom, which frees 2.83 eV. The atoms then move, by 2.6 amu^½ Å in mass-weighted distance, and give 0.43 eV to phonons, so the emission peaks at 2.40 eV. Of that relaxation, 0.19 eV is the correction for the cell's size, mostly for the ions' polarisation beyond it. The motion and its forces are only those within the cell. By the forces that set off that motion, the phonons' mean energy is 28 meV, and so the Huang–Rhys factor is 16. That makes the band 0.26 eV wide at half its height in the cold, and 0.37 eV at 300 K. The two states' parabolas cross 3.3 eV up, which is the classical barrier to capture without light. Any error in HSE06's gap passes into these energies. Stiff modes rule the phonons' mean energy, so the Huang–Rhys factor is a lower bound. In our tests in GaN, this method's emission peaks were 0.15 to 0.9 eV too low.", "These numbers aren't settled, and are only for information. Counted from the valence-band top, the runs put the level (0/−1) at 2.86 eV.", "The charges +1 and −1 are stable by 0.11 eV at most, which is within this method's error, so they may not all be stable. Each charge's spin was chosen at a k-point that splits degenerate levels, and in PBEsol unless another came close there, so a higher one may be the true one. Only its likeliest places were calculated, so a lower one may have been missed. Only the nearest neighbours are listed, so longer bonds may be left out. HSE06 often makes so wide a gap too narrow, by a few tenths of an eV or, in the widest, by over 2 eV, so levels may lie further from one edge or both than is given, and one just inside the true gap may be missed. The edges' error also passes into the formation energies of charged states, and of those with a shallow or localised carrier."]}, "run_times": {"this_property": ["Our DFT code, r²SCAN single point (4 atoms, 108 k-points): 3 s on 4 vCPUs (Intel Xeon).", "Our DFT code, HSE06 single point (4 atoms, 108 k-points): 6 s on 16 vCPUs (Intel Xeon).", "Our DFT code, r²SCAN single point with band energies (4 atoms, 196 k-points, bands at 4 k-points): 4 s on 4 vCPUs (Intel Xeon).", "Our DFT code, r²SCAN DFPT Γ-point phonons, permittivity and Born charges with their ground state (4 atoms, 108 k-points, further k-points of its own for the field's response): 26 s on 4 vCPUs (AMD EPYC).", "pydefect, finite-size charge corrections, 22 runs: 1 to 4 s each on 4 vCPUs (AMD EPYC), summing to 59 s.", "Its runs, timed or not, include those on the perfect crystal, and any on an element, but not those behind its hull of competing phases."]}}